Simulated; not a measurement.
{"title": "A matched pair for the selective deposition of Ru: Ru(EtCp)₂, with SiMe₃(NMe₂) as the inhibitor, on NH-covered TaN and on SiOCH", "precursor": "Ru(EtCp)₂ [bis(ethylcyclopentadienyl)ruthenium]", "inhibitor": "SiMe₃(NMe₂) [(dimethylamino)trimethylsilane]", "co-reactant": "H₂ [hydrogen]", "series": ["Selective deposition: Ru(EtCp)₂ [bis(ethylcyclopentadienyl)ruthenium], after SiMe₃(NMe₂) [(dimethylamino)trimethylsilane], on two surfaces. The first is each member in turn, and the second is methylated amorphous SiO₂ (a model of SiOCH), with 2.8 Si–CH₃ and 1.4 OH per nm²"], "method": "Plane-wave PAW DFT, on periodic slabs. Learned potentials quenched any glass and proposed the poses and paths, and r²SCAN+rVV10 refined the lowest, so it gives the structures, bond lengths and charges. The other functionals' energies are single points on those structures, with hybrids only where the slab has a gap. A lower pose or path may exist, and only a few sorts of first reaction were searched. On a layer those were up to three sorts at what is left of the surface, and one attack on the inhibitor.", "known_errors": "Such calculations failed our test of whether they predict a measured selectivity. A kinetic rule, which we fixed beforehand, turned their energies into a call of growth on one surface, on the other, or with no selectivity. It was right for 22 of 50 published cases (44%), where always saying “no selectivity” is right for 25. Of the 25 selective cases it got 6 and had 3 backwards, and it called 9 of the other 25 selective. Where all the functionals agreed it was right for 19 of 38. On 24 further cases it got 11, as does that same guess. This tests the slabs, the energies and that rule together, and says nothing of any one energy's accuracy. The simpler comparisons of rates that are given here weren't tested themselves, and neither they nor the methods' agreement should be read as a forecast of whether or where a film grows. Each surface is one small, ideal patch, which is taken to stay as it is. A rate is that of the most reactive site that was found, however scarce, so a face with few such sites can seem as reactive as one with many. Steps, grain boundaries, dirt, later reactions, the precursor's decomposition in the gas and the growth of nuclei are left out, so a ratio of first steps' rates isn't a film's selectivity. This method's transition states missed our check against measurements: r²SCAN+rVV10 put 18 of 19, mostly of small molecules on silicon and metals, lower against the gas than experiments do, and was off by 0.38 eV on average (76% of their mean size, or 3.7 decades in a rate at 250 °C), and rev-vdW-DF2 by 0.30 eV (59%). A second check judged r²SCAN+rVV10's mean errors by pass marks that we fixed beforehand. Its measurements are mostly of small molecules, and its desorptions mostly of weakly bound ones, near 200 K. The 55 free-energy barriers to desorption from metals were 22% off, mostly too high, which passes, but is no better than guessing one value for all (rev-vdW-DF2 was 30% off, mostly too low, and misses). Without Au and Ag r²SCAN+rVV10's error is 32%, which would miss. The 31 on bare oxides and graphite were 18% off, which passes (rev-vdW-DF2 was 29% off, and misses). The 20 prefactors of desorption were 1.5 decades off, mostly too high, which only just passes, but is no better than guessing one value for all. The 16 free-energy barriers to a first reaction on metals were 26% off, mostly too low, which misses (rev-vdW-DF2 was 26% off, mostly too low, and misses). The 14 free-energy barriers to a layer's decomposition on metals were 51% off, mostly too high, which misses, and is no better than guessing one value for all (rev-vdW-DF2 was 50% off, and misses). The worst was four times too high, in a perfect layer that left its fragments no free site, and 3 more layers gave no value. The 10 chances that a precursor reacts at a collision were 4.2 decades off, too high in 8, which misses, and is no better than guessing one value for all (rev-vdW-DF2 was 4.0 decades off, too high in 8, and misses). About half of those references are our estimates from the dose that saturates a face, whereas the calculation is for its best site. The 12 chances that H₂ or CH₄ reacts at a collision with a metal were 1.6 decades off, too high in 12, which passes (rev-vdW-DF2 was 1.0 decades off, too high in 10, and passes). The 43 full layers' densities were 27% off, which misses. On metals the outcome was right for 42 of 43 molecules that react on heating, and 18 of 27 that leave whole, which misses. Another 5 of its slowest cases hadn't ended. No rate was checked for a precursor of Mo, Ru or Hf, on a native oxide, or for any precursor on a layer. The SiOCH slab may not be in its lowest form. ", "definitions": "Energies are electronic ones, in eV, with no zero-point term. A binding energy, a top and a reaction energy count from the surface and the molecule apart, and are negative where they lie lower. A reaction's top is its highest saddle, or what stands in for one, and its products may lie higher still. Its barrier is that top above the whole molecule's bound state, as it's given. No barrier was searched between that state and the gas or a path's start, so the desorption barrier is taken as the binding's size. A reaction's values are those of the site where its path was followed, and its product may lie lower at another. A table of the fastest reaction's rates takes each method's own fastest at each temperature. But on a layer each reaction's way in from the gas was followed too, and gives the top where it's the harder step. A layer's loss counts from the intact layer, with any co-reactant apart. It's that of one of the better-held molecules, so a weaker one may go sooner, and the last ones later. A method that has no value for it is given r²SCAN+rVV10's in the fates. Those and the uptakes are a freshly dosed layer's, before any co-reactant. A star marks what is bound to the surface, and ·H a molecule or ligand that has taken up a hydrogen.", "rates": {"about": "Rates are by transition-state theory, from each named method's energies on r²SCAN+rVV10's structures, with a value for each temperature. The spread is the range of the methods' logarithms. rev-vdW-DF2 and optB88-vdW are close kin, so their agreement shows little. Gases are ideal, with their translation, rigid rotation, symmetry number and spin. Calculated vibrations are r²SCAN+rVV10's harmonic ones, of the whole molecule and of the surface's light atoms that it engages. A small imaginary one counts as real, and any under 50 cm⁻¹ is raised to that. Estimated vibrations come from a rule of ours, which turns a gas's rigid motions into soft vibrations and is fitted to calculated ones, so their prefactors are only typical ones. On 919 calculated states, most of them outside that fit, it misses the free energy's thermal part by 12% on average (about 13-fold in a rate at 280 °C), and by far more with bulky ligands, so it's shifted to match a like calculated state where there is one. For a bulky precursor that is bonded or reacting on an insulator's layer, that shift instead comes from fits of ours to how tightly its structure is held, made on about 4,000 calculated states. With each face left out in turn, they miss those states' thermal part by 5% on average (about threefold in a rate at 250 °C). They're less sure in the most crowded states, and at a top that is no saddle. Every site is taken to cover 0.2 nm², to match the calculated one, to ignore its neighbours and to trap each molecule that strikes it while it's empty. Desorption follows from that by detailed balance. “At once” marks a constant over kT/h, about 10¹³ s⁻¹, where this theory fails and no spread is given. A reaction's rate is how fast an unreacted site is converted for good, if that were its only reaction. A product can fall back until its by-product leaves, or until a further step uses it up, which is assumed to take a second. Only the time that a site spends unreacted is counted, so a rate can exceed that step's. A layer's group that leaves as a molecule counts as lost only once it's in the gas. The rate includes the wait for a molecule, so it can't exceed the collisions, and methods that all reach that limit may still differ on the barrier. Tunnelling, other conformers and a weakly bound molecule's free gliding are left out, so the spread isn't the whole error. These are single steps on an ideal face, and not rates of growth.", "celsius": [150, 250, 350], "pressures_Pa": {"precursor": 10, "inhibitor": 100, "co-reactant": 100}}, "surfaces": {"NH-covered TaN": {"is": "θ-TaN(0001), with a full layer of NH in the places of the next N", "note": "θ-TaN has the structure of WC, and isn't the usual hexagonal phase, ε. Barrier films are mostly cubic or amorphous. The full, ordered layer is an idealised ending.", "work_function_eV": {"r²SCAN+rVV10": 2.92}}, "SiOCH": {"is": "methylated amorphous SiO₂ (a model of SiOCH), with 2.8 Si–CH₃ and 1.4 OH per nm²", "note": "This is one patch of 1.5 nm² of one glass, whose sites differ from each other and from other patches'. It has strained small rings, and hollows about 5 Å deep. Its methyls are all on top, where a real low-k film also has them inside, and often pores.", "slab's_band_edges_from_the_vacuum_eV": {"r²SCAN+rVV10": {"highest_filled": -7.73, "lowest_empty": -1.43}, "HSE06-D3(BJ)": {"highest_filled": -8.57, "lowest_empty": -1.24}}}}, "precursor_on_the_clean_surfaces": {"NH-covered TaN": {"cell": "0.89 nm², 108 atoms before the gas, 3×3 k-points and 510 eV", "doubts": ["Some of these results are doubtful; see the notes after them."], "whole_molecule": {"held_by": "no bond or hydrogen bond, going by distances", "shortest_distances_Å": {"its H to the face's H": 1.92}, "bader_charge_of_the_bound_molecule_e": -0.01, "binding_energy_eV": {"r²SCAN+rVV10": -1.05, "rev-vdW-DF2": -0.88, "optB88-vdW": -1.19, "spread": "0.31 eV (30%)"}, "vibrations": "calculated", "desorption": {"log10_prefactor_per_second_at_250_C": 17.6, "log10_rate_constant_per_second": {"r²SCAN+rVV10": [6.2, 8.4, 9.9], "rev-vdW-DF2": [8.2, 10.0, 11.2], "optB88-vdW": [4.5, 7.0, 8.7], "spread": [3.7, 3.0, 2.5]}}}, "fastest_reaction_by_r²SCAN+rVV10_at_250_C": {"equation": "N–H* + Ru(EtCp)₂ → N–Ru(EtCp)* + EtCpH", "doubts": ["Some of these results are doubtful; see the notes after them."], "sort": "exchange of its EtCp with the face's N–H", "lengths_at_its_top_Å": {"N–H, parting": 1.66, "H–C, forming": 2.7, "Ru–N, forming": 2.29}, "barrier_eV": {"r²SCAN+rVV10": 3.48, "rev-vdW-DF2": 3.36, "optB88-vdW": 3.29, "spread": "0.19 eV (5%)"}, "top_eV": {"r²SCAN+rVV10": 2.43, "rev-vdW-DF2": 2.48, "optB88-vdW": 2.1, "spread": "0.38 eV (16%)"}, "reaction_energy_with_the_by_product_in_the_gas_eV": {"r²SCAN+rVV10": 1.55, "rev-vdW-DF2": 1.53, "optB88-vdW": 1.32, "spread": "0.23 eV (15%)"}, "the_same_with_the_product_settled_to_a_lower_form_which_the_rates_do_not_use_eV": {"r²SCAN+rVV10": 1.06, "rev-vdW-DF2": 1.13, "optB88-vdW": 0.97, "spread": "0.16 eV (15%)"}, "desorption_barrier_of_the_by_product_eV": {"r²SCAN+rVV10": 0.73, "rev-vdW-DF2": 0.64, "optB88-vdW": 0.89, "spread": "0.25 eV (34%)"}, "vibrations": "calculated", "log10_prefactor_per_second_at_250_C": 13.8, "notes_on_the_results": {"doubts": ["On its path the molecule comes near its periodic image, so the values include that contact."]}}, "log10_rate_of_the_fastest_reaction_per_site_per_second": {"r²SCAN+rVV10": [-28.2, -22.8, -19.1], "rev-vdW-DF2": [-28.7, -23.2, -19.4], "optB88-vdW": [-24.3, -19.5, -16.3], "spread": [4.4, 3.7, 3.1]}, "notes_on_the_results": {"doubts": ["The bound molecule comes within 2.9 Å of its periodic image, so its energy includes that contact.", "The single point of the bound molecule has a force of 0.14 eV/Å, where the run that made its structure had 0.02. That run had no spin, and the single point has moments."]}}, "SiOCH": {"cell": "1.45 nm², 109 atoms before the gas, 1×1 k-points and 540 eV", "whole_molecule": {"held_by": "no bond or hydrogen bond, going by distances", "shortest_distances_Å": {"its C to the face's H": 2.1}, "bader_charge_of_the_bound_molecule_e": 0.03, "binding_energy_eV": {"r²SCAN+rVV10": -0.84, "rev-vdW-DF2": -0.77, "optB88-vdW": -1.1, "HSE06-D3(BJ)": -0.97, "ωB97M-V": -0.9, "spread": "0.33 eV (39%)"}, "vibrations": "calculated", "desorption": {"log10_prefactor_per_second_at_250_C": 17.3, "log10_rate_constant_per_second": {"r²SCAN+rVV10": [8.6, 10.3, 11.4], "rev-vdW-DF2": [9.3, 10.9, 11.9], "optB88-vdW": [5.5, 7.8, 9.3], "HSE06-D3(BJ)": [7.0, 9.0, 10.3], "ωB97M-V": [7.8, 9.6, 10.8], "spread": [3.8, 3.1, 2.6]}}}, "fastest_reaction_by_r²SCAN+rVV10_at_250_C": {"equation": "O–H* + Ru(EtCp)₂ → O–Ru(EtCp)* + EtCpH", "doubts": ["Some of these results are doubtful; see the notes after them."], "sort": "exchange of its EtCp with the face's O–H", "lengths_at_its_top_Å": {"O–H, parting": 1.24, "H–C, forming": 1.35, "Ru–O, forming": 2.17}, "barrier_eV": {"r²SCAN+rVV10": 2.02, "rev-vdW-DF2": 1.98, "optB88-vdW": 1.91, "HSE06-D3(BJ)": 2.21, "ωB97M-V": 2.35, "spread": "0.44 eV (22%)"}, "top_eV": {"r²SCAN+rVV10": 1.18, "rev-vdW-DF2": 1.2, "optB88-vdW": 0.81, "HSE06-D3(BJ)": 1.24, "ωB97M-V": 1.44, "spread": "0.63 eV (53%)"}, "reaction_energy_with_the_by_product_in_the_gas_eV": {"r²SCAN+rVV10": 1.98, "rev-vdW-DF2": 1.89, "optB88-vdW": 1.57, "HSE06-D3(BJ)": 1.96, "ωB97M-V": 2.02, "spread": "0.45 eV (23%)"}, "desorption_barrier_of_the_by_product_eV": {"r²SCAN+rVV10": 1.73, "rev-vdW-DF2": 1.62, "optB88-vdW": 1.71, "HSE06-D3(BJ)": 1.57, "ωB97M-V": 1.57, "spread": "0.16 eV (9%)"}, "vibrations": "calculated", "log10_prefactor_per_second_at_250_C": 12.2, "notes_on_the_results": {"doubts": ["A stretch of its way has no located saddle, and a higher one may lie there."]}}, "log10_rate_of_the_fastest_reaction_per_site_per_second": {"r²SCAN+rVV10": [-18.6, -14.5, -11.5], "rev-vdW-DF2": [-17.8, -13.6, -10.9], "optB88-vdW": [-13.9, -10.6, -8.3], "HSE06-D3(BJ)": [-18.7, -14.3, -11.4], "ωB97M-V": [-19.5, -15.1, -12.5], "spread": [5.6, 4.5, 4.2]}}}, "inhibitor_on_the_clean_surfaces": {"NH-covered TaN": {"cell": "0.89 nm², 108 atoms before the gas, 3×3 k-points and 510 eV", "doubts": ["Some of these results are doubtful; see the notes after them."], "whole_molecule": {"held_by": "1 hydrogen bond between its N and the face's H", "shortest_distances_Å": {"its N to the face's H": 2.22}, "bader_charge_of_the_bound_molecule_e": 0.01, "binding_energy_eV": {"r²SCAN+rVV10": -0.67, "rev-vdW-DF2": -0.58, "optB88-vdW": -0.77, "spread": "0.19 eV (28%)"}, "vibrations": "calculated", "desorption": {"log10_prefactor_per_second_at_250_C": 17.4, "log10_rate_constant_per_second": {"r²SCAN+rVV10": [10.6, 12.0, 12.8], "rev-vdW-DF2": [11.8, 12.9, "at once"], "optB88-vdW": [9.5, 11.0, 12.0], "spread": [2.3, 1.9, null]}}}, "fastest_reaction_by_r²SCAN+rVV10_at_250_C": {"equation": "N–H* + SiMe₃(NMe₂) → N–SiMe₃* + HNMe₂", "sort": "exchange of its NMe₂ with the face's N–H", "lengths_at_its_top_Å": {"N–H, parting": 2.73, "H–N, forming": 1.02, "Si–N, forming": 1.94}, "barrier_eV": {"r²SCAN+rVV10": 2.78, "rev-vdW-DF2": 2.84, "optB88-vdW": 2.88, "spread": "0.10 eV (4%)"}, "top_eV": {"r²SCAN+rVV10": 2.1, "rev-vdW-DF2": 2.26, "optB88-vdW": 2.11, "spread": "0.16 eV (8%)"}, "reaction_energy_with_the_by_product_in_the_gas_eV": {"r²SCAN+rVV10": -0.33, "rev-vdW-DF2": -0.2, "optB88-vdW": -0.29, "spread": "0.13 eV (39%)"}, "desorption_barrier_of_the_by_product_eV": {"r²SCAN+rVV10": 0.46, "rev-vdW-DF2": 0.4, "optB88-vdW": 0.52, "spread": "0.12 eV (26%)"}, "vibrations": "calculated", "log10_prefactor_per_second_at_250_C": 9.6}, "log10_rate_of_the_fastest_reaction_per_site_per_second": {"r²SCAN+rVV10": [-29.7, -24.6, -21.0], "rev-vdW-DF2": [-31.6, -26.1, -22.3], "optB88-vdW": [-29.8, -24.6, -21.1], "spread": [1.9, 1.5, 1.3]}, "notes_on_the_results": {"doubts": ["The single point of the bound molecule has a force of 0.10 eV/Å, where the run that made its structure had 0.01. That run had no spin, and the single point has moments."]}}, "SiOCH": {"cell": "1.45 nm², 109 atoms before the gas, 1×1 k-points and 540 eV", "whole_molecule": {"held_by": "1 hydrogen bond between its N and the face's H", "shortest_distances_Å": {"its N to the face's H": 1.68}, "bader_charge_of_the_bound_molecule_e": 0.08, "binding_energy_eV": {"r²SCAN+rVV10": -0.84, "rev-vdW-DF2": -0.79, "optB88-vdW": -0.98, "HSE06-D3(BJ)": -0.88, "ωB97M-V": -0.82, "spread": "0.19 eV (23%)"}, "vibrations": "calculated", "desorption": {"log10_prefactor_per_second_at_250_C": 18.2, "log10_rate_constant_per_second": {"r²SCAN+rVV10": [9.3, 11.0, 12.2], "rev-vdW-DF2": [9.9, 11.5, 12.6], "optB88-vdW": [7.6, 9.7, 11.0], "HSE06-D3(BJ)": [8.8, 10.6, 11.8], "ωB97M-V": [9.5, 11.2, 12.3], "spread": [2.3, 1.8, 1.6]}}}, "fastest_reaction_by_r²SCAN+rVV10_at_250_C": {"equation": "O–H* + SiMe₃(NMe₂) → O–SiMe₃* + HNMe₂", "sort": "exchange of its NMe₂ with the face's O–H", "lengths_at_its_top_Å": {"O–H, parting": 1.65, "H–N, forming": 1.05, "Si–O, forming": 2.31}, "barrier_eV": {"r²SCAN+rVV10": 0.56, "rev-vdW-DF2": 0.52, "optB88-vdW": 0.49, "HSE06-D3(BJ)": 0.58, "ωB97M-V": 0.5, "spread": "0.09 eV (16%)"}, "top_eV": {"r²SCAN+rVV10": -0.28, "rev-vdW-DF2": -0.27, "optB88-vdW": -0.49, "HSE06-D3(BJ)": -0.3, "ωB97M-V": -0.32, "spread": "0.22 eV (79%)"}, "reaction_energy_with_the_by_product_in_the_gas_eV": {"r²SCAN+rVV10": -1.0, "rev-vdW-DF2": -0.93, "optB88-vdW": -1.06, "HSE06-D3(BJ)": -1.07, "ωB97M-V": -1.02, "spread": "0.14 eV (14%)"}, "desorption_barrier_of_the_by_product_eV": {"r²SCAN+rVV10": 0.41, "rev-vdW-DF2": 0.4, "optB88-vdW": 0.57, "HSE06-D3(BJ)": 0.46, "ωB97M-V": 0.45, "spread": "0.17 eV (41%)"}, "vibrations": "calculated", "log10_prefactor_per_second_at_250_C": 11.9}, "log10_rate_of_the_fastest_reaction_per_site_per_second": {"r²SCAN+rVV10": [0.6, 0.3, 0.0], "rev-vdW-DF2": [0.5, 0.2, 0.0], "optB88-vdW": [3.0, 2.2, 1.7], "HSE06-D3(BJ)": [0.8, 0.4, 0.2], "ωB97M-V": [1.1, 0.6, 0.4], "spread": [2.5, 2.0, 1.7]}}}, "inhibitor_layers": {"NH-covered TaN": {"no_layer": "No layer was built, since by r²SCAN+rVV10 the whole molecule leaves within a second even at 100 °C, and no reaction that was found would leave a lasting product within an hour at 1 kPa and up to 400 °C."}, "SiOCH": {"form": "a layer of SiC₃H₉ from SiMe₃(NMe₂), held by Si–O bonds, in place of some of the face's H (SiMe₃(NMe₂) + H* → SiC₃H₉* + C₂H₇N)", "doubts": ["Some of these results are doubtful; see the notes after them."], "molecules_in_the_cell": 1, "molecules_per_nm2": 0.7, "height_Å": 3.1, "bonds_to_the_face": {"Si–O": {"for_each_molecule": 1.0, "mean_Å": 1.65}}, "share_of_the_face_hidden_from_above": 0.2, "widest_opening_from_above_Å": 10.4, "face's_protons_left_in_the_cell": {"O–H": 1}, "energy_of_adding_the_first_eV": {"r²SCAN+rVV10": -1.0, "rev-vdW-DF2": -0.94, "optB88-vdW": -1.09, "HSE06-D3(BJ)": -1.1, "ωB97M-V": -1.03, "spread": "0.16 eV (16%)"}, "loss_by_H₂": {"equation": "C₃H₉Si* + H₂ → C₃H₁₀Si + H*", "top_eV": {"r²SCAN+rVV10": 2.55, "rev-vdW-DF2": 2.48, "optB88-vdW": 2.53, "HSE06-D3(BJ)": 2.57, "ωB97M-V": 2.67, "spread": "0.19 eV (7%)"}, "reaction_energy_with_the_by_product_in_the_gas_eV": {"r²SCAN+rVV10": 1.37, "rev-vdW-DF2": 1.31, "optB88-vdW": 1.5, "HSE06-D3(BJ)": 1.38, "ωB97M-V": 1.38, "spread": "0.19 eV (14%)"}, "vibrations": "calculated", "log10_rate_per_molecule_per_second": {"r²SCAN+rVV10": [-27.3, -21.4, -17.4], "rev-vdW-DF2": [-26.5, -20.7, -16.8], "optB88-vdW": [-27.1, -21.2, -17.2], "HSE06-D3(BJ)": [-27.5, -21.5, -17.5], "ωB97M-V": [-28.8, -22.6, -18.4], "spread": [2.3, 1.9, 1.6]}}, "notes_on_the_results": {"doubts": ["The layer that we call full hides 20% of the face, not counting the face's own groups, and has an opening 10.4 Å wide. One more molecule can be added, and only our criterion on its energy stops the layer there."]}}}, "precursor_on_a_full_layer": {"SiOCH": {"cell": "1.45 nm², with 121 atoms in the slab and its layer, 1×1 k-points and a cutoff of 540 eV", "whole_molecule": {"held_by": "no bond or hydrogen bond, going by distances", "shortest_distances_Å": {"its C to the face's H": 2.61}, "height_of_its_Ru_above_the_undisturbed_layer's_highest_heavy_atom_Å": 0.3, "bader_charge_of_the_bound_molecule_e": 0.01, "binding_energy_eV": {"r²SCAN+rVV10": -0.72, "rev-vdW-DF2": -0.67, "optB88-vdW": -0.98, "HSE06-D3(BJ)": -0.82, "ωB97M-V": -0.82, "spread": "0.31 eV (43%)"}, "vibrations": "estimated", "desorption": {"log10_prefactor_per_second_at_250_C": 18.2, "log10_rate_constant_per_second": {"r²SCAN+rVV10": [10.9, 12.4, "at once"], "rev-vdW-DF2": [11.6, 12.9, "at once"], "optB88-vdW": [7.9, 9.9, 11.2], "HSE06-D3(BJ)": [9.7, 11.4, 12.5], "ωB97M-V": [9.7, 11.4, 12.5], "spread": [3.7, 3.0, null]}}}, "fastest_reaction_by_r²SCAN+rVV10_at_250_C": {"equation": "O–H* + Ru(EtCp)₂ → O–Ru(EtCp)* + EtCpH", "sort": "exchange of its EtCp with the face's O–H", "lengths_at_its_top_Å": {"O–H, parting": 1.26, "H–C, forming": 1.35, "Ru–O, forming": 2.14}, "barrier_eV": {"r²SCAN+rVV10": 2.51, "rev-vdW-DF2": 2.48, "optB88-vdW": 2.36, "HSE06-D3(BJ)": 2.73, "ωB97M-V": 2.84, "spread": "0.48 eV (19%)"}, "top_eV": {"r²SCAN+rVV10": 1.79, "rev-vdW-DF2": 1.81, "optB88-vdW": 1.38, "HSE06-D3(BJ)": 1.9, "ωB97M-V": 2.01, "spread": "0.63 eV (35%)"}, "reaction_energy_with_the_by_product_in_the_gas_eV": {"r²SCAN+rVV10": 2.46, "rev-vdW-DF2": 2.47, "optB88-vdW": 2.09, "HSE06-D3(BJ)": 2.47, "ωB97M-V": 2.47, "spread": "0.38 eV (15%)"}, "desorption_barrier_of_the_by_product_eV": {"r²SCAN+rVV10": 1.43, "rev-vdW-DF2": 1.43, "optB88-vdW": 1.5, "HSE06-D3(BJ)": 1.28, "ωB97M-V": 1.28, "spread": "0.22 eV (15%)"}, "vibrations": "estimated", "log10_prefactor_per_second_at_250_C": 12.8}, "log10_rate_of_the_fastest_reaction_per_site_per_second": {"r²SCAN+rVV10": [-24.7, -19.2, -15.8], "rev-vdW-DF2": [-24.7, -19.3, -16.0], "optB88-vdW": [-20.2, -15.6, -12.7], "HSE06-D3(BJ)": [-24.8, -19.7, -16.6], "ωB97M-V": [-25.2, -20.5, -17.4], "spread": [5.0, 4.9, 4.7]}}}, "precursor_on_a_layer_with_one_molecule_missing": {"SiOCH": "The cell holds one molecule, so this is the clean surface."}, "comparison": {"about": "These are calculated steps on ideal slabs, and no forecast of whether or where a film grows, even where the methods agree. A rule that we built on such steps called 22 of 50 published cases of selective deposition rightly (44%), where always saying “no selectivity” gets 25. What follows comes from the same states as the rates above. The precursor's uptake is how often an empty site gains it for at least a second. Where the bound molecule stays that long, every collision is assumed to count, less any that a calculated saddle before that state turns back. Otherwise it's the collisions times the chance of its likeliest reaction that leaves its central atom there. It has a range where a product can fall back or carry that atom off, or where the whole molecule, if it ignored its neighbours, would fill most sites but leaves within a second, as the further step that uses that state up takes a second or no time. Where r²SCAN+rVV10 has a by-product leave within that second, its calculated exit is the further step, and gives no range. By our own criterion the inhibitor stays where a lone molecule takes the layer's form within 100 s at 100 Pa, and then can't return to the gas within a second. A form that loses an H to a metal, or an acidic one to a bare metallic nitride's N or a metal's adsorbed O (whose hop to the metal is assumed), stays instead unless it's over 0.2 eV uphill in free energy, with that H adsorbed or gone as H₂ at 0.1 Pa, and always where we lack the H's energy. The layer is then taken to be complete, unless heat removes one of its molecules, or takes one over the top of a scission on a metal (other than a β hydrogen's), within a second, which may only thin it, and the precursor then has no rate. Nor has it where a form that wouldn't last crosses such a top, or loses one of two fragments other than H, sooner than it returns to the gas. Otherwise, where no form stays the surface is taken to be clean, though a few molecules may still break there, and where only another form does, whose layer wasn't calculated, the precursor has no rate. A layer is full by our own cut-off on what a further molecule gains, and a missing molecule's site is as it was before the inhibitor came. Further bonds, cross-links and reactions of a molecule's leftover ligands are left out, and only a few sorts of loss were searched. A form that has given off a by-product is assumed not to return, though on a hydroxylated oxide it might, by taking a neighbouring OH's proton.", "the_inhibitor's_fate": {"NH-covered TaN": {"r²SCAN+rVV10": ["reacts too slowly to stay", "reacts too slowly to stay", "reacts too slowly to stay"], "rev-vdW-DF2": ["reacts too slowly to stay", "reacts too slowly to stay", "reacts too slowly to stay"], "optB88-vdW": ["reacts too slowly to stay", "reacts too slowly to stay", "reacts too slowly to stay"]}, "SiOCH": {"note": "These leave out its decomposition, which has no calculated rate.", "r²SCAN+rVV10": ["stays", "stays", "stays"], "rev-vdW-DF2": ["stays", "stays", "stays"], "optB88-vdW": ["stays", "stays", "stays"], "HSE06-D3(BJ)": ["stays", "stays", "stays"], "ωB97M-V": ["stays", "stays", "stays"]}}, "log10_of_the_precursor's_uptake_on_NH-covered TaN_over_that_on_SiOCH": {"without the inhibitor": {"r²SCAN+rVV10": ["-13.5 to -9.5", -8.3, -7.6], "rev-vdW-DF2": ["-13.8 to -10.9", -9.6, -8.5], "optB88-vdW": ["-13.9 to -10.2", -8.9, -8.1], "spread": [1.4, 1.3, 0.9]}}, "at_250_C": {"the inhibitor": "By r²SCAN+rVV10, on NH-covered TaN the inhibitor reacts too slowly to stay, and on SiOCH it stays. On SiOCH one more molecule would still lower the free energy, by about 0.4 eV, so a real layer may be denser, and may block better. On SiOCH the layer that we call full hides only 20% of the face, not counting any groups of the face's own. On SiOCH no rate is given for the layer's loss by heat.", "without the inhibitor": "By r²SCAN+rVV10, on NH-covered TaN the precursor is taken up by reacting (N–H* + Ru(EtCp)₂ → N–Ru(EtCp)* + EtCpH), at under 10^-10 s⁻¹. On SiOCH the precursor is taken up by reacting (O–H* + Ru(EtCp)₂ → O–Ru(EtCp)* + EtCpH), at under 10^-10 s⁻¹. On SiOCH part of that reaction's way has no calculated top, so the rate may be too high. Its calculated uptake is at least tenfold faster on SiOCH by all 3 methods. It's under 10^-4 s⁻¹ on both by all 3 methods."}}, "run_times": {"about": "Measured hours of all the calculations that this pair draws on, most of which other records share. A card is a GPU.", "programs": ["dft", "dft", "PET-MAD-S 1.6.0", "simple-dftd3 1.7"], "r²SCAN+rVV10": {"core_hours": 2834.0, "card_hours": 0.04}, "rev-vdW-DF2": {"core_hours": 65.61}, "optB88-vdW": {"core_hours": 84.95}, "HSE06-D3(BJ)": {"core_hours": 0.42, "card_hours": 0.15}, "ωB97M-V": {"core_hours": 1.03, "card_hours": 0.32}, "searches, and other runs": {"core_hours": 338.99, "card_hours": 0.11}}}